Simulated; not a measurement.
{"formula": "TlSe", "space_group": "I4/mcm", "property": "relaxed structure and formation energy", "method": {"name": "r²SCAN+rVV10", "program": "our DFT code", "known_error": "On compounds with a large volume per atom in our tests, it missed measured formation enthalpies by 0.06 eV per atom and volumes by 1.7% on average. Its competing phases and elements may have used any of our builds. Put on one zero, their energies agreed within 0.13 meV per atom in nine of ten, but about one magnetic run in fifty ended in another state."}, "notes": ["A learned potential took the relaxation's first steps, and DFT finished it. No distortion of lower symmetry was looked for, except any that an order of spins or orbitals brings, so the crystal may be unstable against one.", "The values with spin–orbit coupling rest on a further run, with no atom moved. All the others leave it out. In our tests on six compounds, our DFT code and VASP differed by 0.01 eV per atom on average in the coupling's effect on the formation energy.", "The hull is built from a list of measured and predicted phases of these elements, in the same method. Most of those were relaxed by a learned potential and then loosely by DFT, which in a few left the potential's cell as it was.", "Without spin–orbit coupling, which lowers free atoms of Tl, Pb, Bi and Po, the cohesive energy is too high.", "A label such as Tl1 counts that element's sites, in the structure's order.", "The formation energy is relative to hcp Tl and trigonal Se."], "caution": "Some of these results are doubtful; see the notes after them.", "structure": {"cell": {"a": 8.022, "c": 7.028}, "sites": [["Tl", "4a", 0, 0, 0.25], ["Tl", "4b", 0, 0.5, 0.25], ["Se", "8h", 0.1802, 0.6802, 0]], "relaxed_in": "r²SCAN+rVV10", "before_relaxation": {"source": "a measured one from the Crystallography Open Database", "space_group": "I4/mcm", "cell": {"a": 8.02, "c": 6.971}, "sites": [["Tl", "4a", 0, 0, 0.25], ["Tl", "4b", 0, 0.5, 0.25], ["Se", "8h", 0.1784, 0.6784, 0]]}}, "values": {"formation_energy_eV_per_atom": -0.371, "energy_above_hull_meV_per_atom": 0, "cohesive_energy_eV_per_atom": 2.9, "band_gap_eV": 0.14, "gap_is_direct": false, "least_direct_gap_eV": 0.81, "density_g_per_cm3": 8.32, "volume_Å3_per_atom": 28.27, "magnetic_order": "none", "formation_energy_with_spin_orbit_eV_per_atom": -0.329, "band_gap_with_spin_orbit_eV": 0.11, "least_direct_gap_with_spin_orbit_eV": 0.66, "dimensions_of_bonding": 3, "is_polar": false, "nearest_neighbours_Å": {"Tl–Se": 2.7}, "neighbours": {"Tl1": "8 Se at 3.43 Å and 2 Tl at 3.51 Å", "Tl2": "4 Se at 2.70 Å [TlSe₄ tetrahedron, angles 99 to 115°]", "Se": "6 Tl (2 at 2.70 and 4 at 3.43 Å, the nearest two 81° apart)"}, "lowest_mixture_of_other_formulas": [{"formula": "Tl4Se3", "space_group": "P2_1/c", "share_of_atoms": 0.875, "formation_energy_eV_per_atom": -0.394, "structure_is_by_analogy": true}, {"formula": "Se", "share_of_atoms": 0.125}], "energy_above_that_mixture_meV_per_atom": -26}, "measured": ["Measured at an unlisted temperature: a = 8.020 Å and c = 6.971 Å (Bradtmöller et al., Zeitschrift für anorganische und allgemeine Chemie 620, 1073, 1994; COD 1523293). The relaxed volume is 0.9% larger. In the measured cell, the relaxed fractional coordinates put every atom within 0.02 Å of its measured place.", "The measured band gap is 0.68 eV, an indirect gap for light polarised normal to c, at an unstated temperature, by an optical measurement, taken here to be of the form with space group I4/mcm (quoted by Ellialtıoğlu et al., arXiv:cond-mat/0406287, 2004).", "The measured least direct gap is 0.99 eV, for light polarised normal to c, at an unstated temperature, by an optical measurement (quoted by Ellialtıoğlu et al., arXiv:cond-mat/0406287, 2004).", "The measured hardness is 0.7 GPa, a microhardness, under 0.1 N, by microindentation, on a compact sample (Aliev and Ahmedova, International Journal of Pure and Applied Sciences, 2022).", "The measured thermal conductivity of the lattice is 0.62 W/(m K), at 295 K (Dutta et al., Journal of the American Chemical Society, 2019).", "A measured gap includes the effects of vibrations and of spin–orbit coupling, which usually narrow it, and an optical one is lower again by the exciton's binding. Where the gap is indirect, a value that isn't said to be direct or indirect may be the lowest direct gap.", "Measured: band gap 0.74 eV (298 K).", "Measured: density 8.2 g/cm³ (tetragonal).", "Measured: formation enthalpy -14.57 kcal/mol (298 K).", "Measured: formation enthalpy -61.3 kJ/mol (298 K).", "Measured: smallest direct gap 0.99 eV (in the basal plane, polarised optical measurement).", "Measured: smallest direct gap 1.05 eV (along c, polarised optical measurement).", "Measured: volume 28.02 Å³/atom (diffraction)."], "notes_on_the_results": {"notes": ["With a gap as narrow as this crystal's, r²SCAN+rVV10 can put the wrong valley lowest, as it does in Ge.", "Through its 8 Se, Tl1 shares faces with 2 Tl, edges with 8 Tl, and corners with 16 Tl. Through its 4 Se, Tl2 shares edges with 6 Tl, and corners with 8 Tl (Tl–Se–Tl 121°).", "Learned potentials relaxed some other structures of this formula and put them higher, and DFT didn't calculate them, so one may still be lower. Of those with another symmetry than this one, the nearest are in space groups R3m, P6_3/mmc and Pm-3m, and are estimated to lie about 130, 135 and 240 meV per atom higher.", "The relaxed crystal is itself among the listed phases, one from the Materials Project, and the Materials Project or the COD lists a sample in its space group.", "No moments survive from a start with parallel spins.", "The band gap is indirect, from the zone-boundary point k = (1, 0, 0) to a point near k = (0.5, 0.5, 0.26). The least direct gap lies at a point near k = (0, 0, 0.86). Here k is in the reciprocal axes of the conventional cell.", "In r²SCAN+rVV10, a gap as narrow as this crystal's is often half the real one, or less."]}, "run_times": {"relaxation_and_ground_state": ["Our DFT code, r²SCAN+rVV10 single point, 4 runs (8 atoms, 45 k-points): from 7 s (light settings) to 8 s (spin-polarised, light settings) on 4 vCPUs (AMD EPYC), summing to 30 s.", "Our DFT code, r²SCAN+rVV10 relaxation (8 atoms, 72 k-points, 6 steps): 13 s on 4 vCPUs (AMD EPYC).", "Our DFT code, r²SCAN+rVV10 relaxation (8 atoms, 192 k-points, 4 steps): 7 s on 16 vCPUs (AMD EPYC).", "Our DFT code, r²SCAN+rVV10 single point with band energies, 5 runs (8 atoms, 5×5×5 k-mesh): from 9 s (bands at 20 k-points) to 16 s (bands at 60 k-points) on 4 vCPUs (AMD EPYC), summing to 55 s.", "Our DFT code, r²SCAN+rVV10+SOC single point with band energies (8 atoms, 45 k-points, bands at 12 k-points): 7 s on 16 vCPUs (AMD EPYC).", "Together these used 10 vCPU-minutes."]}}